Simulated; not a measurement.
{"formula": "BaZrS3", "space_group": "Pnma", "property": "the band gap in the modified Becke–Johnson potential, a semilocal stand-in for a hybrid", "method": {"name": "the mBJ potential, starting from the crystal as relaxed in r²SCAN+rVV10", "program": "VASP 6.6.1", "run_in": "mBJ", "in_general": "Tran and Blaha's potential (2009) is made for gaps. It is self-consistent on the ground state's structure and magnetic order, without spin–orbit coupling. In our tests against measured gaps, it erred by 0.2 eV without bias for 29 common s–p semiconductors, where r²SCAN was 0.55 too low. mBJ averaged 0.7 too low for wide-gap insulators, 0.4 for empty d shells and 1.3 for copper(I). Open d shells can be far off. VASP gives the potential and its levels, and our own scripts find the band edges.", "caveats": ["The authors of mBJ fitted its two parameters to the measured band gaps of 23 solids, and this crystal may have been among them."]}, "values": {"band_gap_in_mBJ_in_eV": 1.49, "excess_of_the_least_direct_gap_over_the_band_gap_in_mBJ_in_eV": 0.03}, "structure": {"cell": {"a": 7.098, "b": 9.993, "c": 7.011}, "sites": [["Ba", "4c", 0.0467, 0.25, 0.4902], ["Zr", "4a", 0, 0, 0], ["S", "4c", 0.4951, 0.25, 0.5633], ["S", "8d", 0.2105, 0.533, 0.7105]], "relaxed_in": "r²SCAN+rVV10", "starting_structure": "a calculated one from the Materials Project"}, "notes_on_the_results": {"notes": ["Band gap in mBJ, by VASP, on the structure that r²SCAN+rVV10 gave: 1.49 eV, indirect, from the zone-boundary point k = (0.5, 0, 0.5) to Γ. The least direct gap is 1.52 eV, at Γ. Here k is in the reciprocal axes of the conventional cell.", "The potential's strength c, which follows from the cell's mean of |∇ρ|/ρ, is 1.24. Becke and Johnson's own potential has c = 1.", "Band gap in r²SCAN+rVV10 itself, by our DFT code in the ground state: 1.33 eV, direct, at Γ."]}, "run_times": {"this_calculation": ["VASP, mBJ ground state and band-edge search (20 atoms, 24 k-points): 14 min on 16 vCPUs (Intel Xeon)."]}}